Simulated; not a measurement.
{"material": "amorphous B₀.₆Ge₀.₄O₁.₇ on GaN", "family": "amorphous insulators on GaN and silicon carbide", "design": {"channel": "GaN", "host": "B", "guest": "Ge", "share": 0.4, "nitrogen": 0}, "what": "band alignment of amorphous B₀.₆Ge₀.₄O₁.₇ on GaN(0001)", "method": "The line-up is the mean of 10 stacks in r²SCAN, and the insulator's edges are the median of 6 vibrating cells in dielectric-dependent PBE0. All were quenched with the learned potential PET-MAD. The channel's edges are HSE06's, with spin–orbit coupling. The code is our DFT code, but for the channel's lattice and spin–orbit shift and the permittivity, which are VASP's. The interfaces are abrupt, with no interlayer. A stack has a gap if r²SCAN gives it over 0.3 eV at its one k-point. The others are averaged in, and the barriers are unsound if they are the majority. The optical permittivity is from r²SCAN in VASP.", "check_against_measurements": {"summary": "Barriers for holes were compared with 18 photoemission values from three groups, mostly of simple oxides on GaN. A change of insulator within one group's values was 0.63 eV off, against 1.03 eV for predicting no change, but among the metal oxides alone it was hardly better than predicting no change. Barriers for electrons failed the same check (1.6 eV off, no better than no change), and oxynitrides, the interface's own dipole and the other properties are unchecked.", "properties": {"barrier for holes": {"bar": "missed, with an error in a change of 0.63 eV, where 0.5 was allowed and predicting no change gives 1.03", "least_change_taken_as_resolved": "0.65 eV"}}, "failed": {"barrier for electrons": "an error in a change of 1.63 eV, against a bar of 0.50 and 1.60 for predicting no change"}}, "known_limit": "Against 12 measured cases on GaN and SiC, ten of this method's conduction edges were within about 0.8 eV, as often high as low. MgO's was about 3 eV too low, and that of an oxide of Al and Ti 1.5 eV too high. So a change in the barrier for electrons between insulators was no better than predicting none.", "caveats": ["By our own rule, a cell is partly crystallised if its cations' strongest Bragg peak is over half a perfect crystal's. Glassy ones have 0.15 to 0.4 of it, and some lie between.", "The hybrid's gaps of these glasses can miss those of real films by about 2 eV either way. Silica's is 9.9 eV against a measured 8.9 (Afanas'ev and Stesmans, 2000), and MgO's barriers on GaN are 2.3 eV for holes and 0.1 for electrons, against a measured 1.2 and 2.8 (Supardan and colleagues, 2019)."], "percent_of_stacks_with_a_gap": 80.0, "channel_gap_ev": 3.154, "values": {"electron_barrier_ev": 2.789, "hole_barrier_ev": 2.598, "insulator_gap_ev": 8.541, "density_g_cm3": 2.586, "optical_permittivity": 2.252}, "standard_errors_of_sampling": {"electron_barrier_ev": 0.231, "hole_barrier_ev": 0.239, "insulator_gap_ev": 0.1, "density_g_cm3": 0.042, "optical_permittivity": 0.027}, "partly_crystallised_but_counted_with_the_rest": {"stacks": "0 of 10", "cells_of_the_glass": "0 of 6"}, "definitions": "The barrier for holes is the channel's valence edge less the insulator's, and that for electrons is the insulator's conduction edge less the channel's. By our own rule, the glass's valence edge passes over one filled level for every 20 anions, which in oxides usually puts it 0.2 to 0.7 eV under the highest, and with nitrogen can put it further. Its conduction edge passes over up to as many empty levels that are spread over fewer than ten atoms.", "run_times": ["r²SCAN and HSE06 on the channel's crystal in our DFT code (4 atoms): 11 s on 16 vCPUs (Intel Xeon).", "melt, quench and vibrations of the glass with PET-MAD, 6 runs (127 atoms): 1,217 to 2,558 s each on 4 vCPUs (AMD EPYC, Intel Xeon).", "r²SCAN relaxation of the glass in our DFT code, 6 runs (127 atoms): 387 to 857 s each on 16 vCPUs (Intel Xeon).", "levels of the glass in our DFT code, once with HSE06 and twice with dielectric-dependent PBE0, 6 runs (127 atoms): 443 to 646 s each on 16 vCPUs (Intel Xeon).", "melt and quench of the insulator on the channel with PET-MAD, 10 runs (304 atoms): 1,016 to 1,918 s each on 16 vCPUs (AMD EPYC).", "r²SCAN relaxation of the stack in our DFT code, 10 runs (394 atoms): 383 to 2,064 s each on 16 vCPUs (Intel Xeon)."]}